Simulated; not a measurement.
{"formula": "WPt6Zn", "space_group": "P4/mmm", "property": "magnetic ground state among collinear orders", "method": {"name": "r²SCAN", "program": "dft", "known_error": "On metals with no moment on V to Ni or in an f shell in our tests, it told rightly whether a magnet has a net moment or is an antiferromagnet in 4 of 7, gave moments to 7 of 18 that have no magnetic order, and made weak magnets' moments several times too large. Its competing phases and elements may have used any of our builds. Put on one zero, their energies agreed within 0.13 meV per atom in nine of ten, but about one magnetic run in fifty ended in another state."}, "notes": ["The moments are spins alone, and a site's is that within a sphere whose radius is about 0.4 of its atom's shortest bond.", "The values with spin–orbit coupling rest on a further run, with no atom moved and the spins started along c. All the others leave it out."], "caution": "Some of these results are doubtful; see the notes after them.", "structure": {"cell": {"a": 3.932, "c": 7.784}, "sites": [["W", "1a", 0, 0, 0], ["Pt", "1c", 0.5, 0.5, 0], ["Pt", "1d", 0.5, 0.5, 0.5], ["Pt", "4i", 0, 0.5, 0.2446], ["Zn", "1b", 0, 0, 0.5]], "relaxed_in": "r²SCAN", "starting_structure": "a calculated one from the Open Quantum Materials Database"}, "values": {"magnetic_order": "antiferromagnetic", "kind_of_order_is_decided_in_this_method": false, "net_moment_μB_per_formula_unit": 0.0, "site_moments_μB": {"W": [0.16, -0.16]}, "with_spin_orbit": {"sizes_of_spin_moments_μB": {"W": 0.03}}, "without_it_on_the_same_k_points": {"sizes_of_spin_moments_μB": {"W": 0.18}}, "list_of_orders": [{"order": "the ground state's order (spins opposed in all of the W–W pairs at 7.79 Å)", "energy_meV_per_magnetic_atom": -1.7}, {"order": "parallel spins", "energy_meV_per_magnetic_atom": 0}, {"order": "no moments", "energy_meV_per_magnetic_atom": 2.3}]}, "ground_state": {"method": "r²SCAN", "program": "dft", "energy_above_hull_meV_per_atom": 0}, "notes_on_the_results": {"notes": ["By their coarse meshes of k-points, the list's energies can be several meV off.", "The magnetic order is undecided, since the lowest states are too close to rank with confidence. The values are for one of them. Spins are parallel out to 5.56 Å, and opposed in all of the W–W pairs at 7.78 Å and in none at 7.86 Å. The spins form alternating (001) layers, 7.8 Å apart. DFT often gives a metal weak moments that the real one lacks, so this one's may not be real.", "This is the lowest state found from seven collinear starts. The list's distances and energies, per W, are from rougher runs with fewer k-points, on the structure relaxed from parallel spins. With the two compared states relaxed and with the full k-points, this state lies 1.2 meV per W below parallel spins."]}}